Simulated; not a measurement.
{"formula": "Rb2PbNiF6", "space_group": "Fm-3m", "property": "orbital make-up of the electronic states", "method": {"name": "r²SCAN+U (U = 2.4 eV on Ni), with Löwdin's projections of the states", "program": "our DFT code", "known_error": "In our tests on eleven compounds of Cr to Ni, VASP's U, which acts on other orbitals than our DFT code's, gave the d states 1 to 9 points more of the valence edge, in one made the lowest empty state another band's, and moved the d states' centre up by up to 0.4 eV and the anion's p down by up to 0.6 in the five where those were compared, while another choice of orbitals often changes a share by 10 to 60% of itself."}, "notes": ["Our DFT code projects the states on free atoms' orbitals, made orthogonal by Löwdin's method, and our own script averages over energy, so counts and shares are approximate.", "A shell's centre is the mean energy of the middle 80% of its filled states, over all its element's atoms, and its marks are the means around their 10% and 90% points. Its count includes its share of the bonds, so a formally empty shell has one too.", "What a shell has below the lowest energy that is counted, as in the 2s bands of N, O and F, is left out, so its count can be short.", "Energies are from the valence-band top, and states are counted down to −12 eV, or −17 for Rb 4p and Pb 6s. A shell may have gaps between its marks, so its centre is a mean and needn't be a level. Weight in a distant band can pull a mark far out, and the centre too.", "The U lowers the filled states of the shell that it acts on and raises the empty ones, so these figures depend on its size.", "The shares of the highest filled and the lowest empty state are means over any states that are degenerate with them. Those within 0.3 eV can differ, since a flatter band nearby can outweigh that state.", "The rest of the states lies in shells that aren't named, such as most elements' outer s, or in no orbital, as between the atoms. Most metals' empty p shells aren't projected on, so their neighbours' counts and shares take in part of that weight.", "These states are calculated without spin–orbit coupling, which would split Pb 6p and Rb 4p.", "The remaining notes are on the crystal's structure and ground state.", "In our tests on five chlorides and bromides, the gap in r²SCAN with a U was up to 1.5 eV too narrow. We have tested no fluoride, whose gap may be several eV too narrow.", "With spin–orbit coupling a gap in r²SCAN+U is usually too narrow, so it needn't be nearer the real one than the gap without.", "r²SCAN+U can choose the wrong magnetic order, or give one to a crystal that really has none."], "structure": {"cell": {"a": 8.823}, "sites": [["Rb", "8c", 0.25, 0.25, 0.25], ["Pb", "4a", 0, 0, 0], ["Ni", "4b", 0.5, 0.5, 0.5], ["F", "24e", 0.2721, 0, 0]], "relaxed_in": "r²SCAN+U (U = 2.4 eV on Ni)", "starting_structure": "a calculated one from the Alexandria database"}, "values": {"filled_shells": {"Rb 4p": {"electrons_per_atom": 6.0, "centre_eV": -9.33, "lower_mark_eV": -9.4, "upper_mark_eV": -9.2}, "Pb 6s": {"electrons_per_atom": 1.9, "centre_eV": -4.97, "lower_mark_eV": -7.4, "upper_mark_eV": -0.4}, "Pb 6p": {"electrons_per_atom": 0.7, "centre_eV": -4.24, "lower_mark_eV": -6.9, "upper_mark_eV": -2.2}, "Ni 3d": {"electrons_per_atom": 8.1, "centre_eV": -2.08, "lower_mark_eV": -4.8, "upper_mark_eV": -0.8}, "F 2p": {"electrons_per_atom": 5.7, "centre_eV": -3.22, "lower_mark_eV": -4.8, "upper_mark_eV": -1.9}}, "shares_within_0.3_eV_of_the_valence_band_top_percent": {"F 2p": 55, "Pb 6s": 23, "Ni 3d": 19, "Pb 6p": 1, "the rest": 2}, "shares_within_0.3_eV_of_the_conduction_band_bottom_percent": {"Ni 3d": 73, "Pb 6p": 16, "F 2p": 6, "the rest": 5}, "shares_of_the_highest_filled_state_percent": {"F 2p": 57, "Pb 6s": 23, "Ni 3d": 17, "Pb 6p": 1, "the rest": 2}, "shares_of_the_lowest_empty_state_percent": {"Ni 3d": 61, "Pb 6p": 25, "F 2p": 4, "the rest": 11}}, "ground_state": {"method": "r²SCAN+U", "program": "our DFT code", "energy_above_hull_meV_per_atom": 25, "magnetic_order": "antiferromagnetic"}, "notes_on_the_results": {"notes": ["The highest energy at which Rb 4p holds most of the states is −9.20 eV, and the next band begins 1.50 eV above that."]}, "run_times": {"this_property": ["Our DFT code, r²SCAN+U single point with density of states (20 atoms, 5×5×5 k-mesh, 11×11×11 k-mesh for the density of states, spin-polarised): 2.3 min on 16 vCPUs (Intel Xeon)."]}}